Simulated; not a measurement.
{"formula": "BiRhTe", "space_group": "P2_13", "property": "infrared spectrum", "method": {"name": "r²SCAN, from the harmonic vibrations at Γ and the Born charges", "program": "dft", "known_error": "In our tests of r²SCAN on 200 measured infrared and Raman lines of 41 crystals, half of the frequencies were within 1.6% and nine in ten within 7%, soft ones worst, but no intensity was compared with a measurement."}, "notes": ["By symmetry, the optical modes are 3A + 3E, seen in Raman spectra alone; and 8T, seen in both Raman and infrared spectra.", "Only a few kinds of bond are examined in naming a mode's motion, so it may also stretch others.", "The lines are at their harmonic, transverse frequencies. Stability away from Γ wasn't calculated. Intensities are areas, averaged over directions and for a mole of the formula as it's written. A relative one has the largest as 100, and is null where symmetry forbids the line. Only the main shares of the kinetic energy are given.", "The remaining notes are on the crystal's structure and ground state.", "The ground state's two gaps alone don't show whether spin–orbit coupling has inverted the bands.", "Without spin–orbit coupling, the gap in r²SCAN of a compound of Pb, Bi or Po can be far wider than the real one, as it is in PbTe and Bi₂Te₃."], "caution": "Some of these results are doubtful; see the notes after them.", "structure": {"cell": {"a": 6.567}, "sites": [["Bi", "4a", 0.1188, 0.1188, 0.1188], ["Rh", "4a", 0.7561, 0.7561, 0.7561], ["Te", "4a", 0.3767, 0.3767, 0.3767]], "relaxed_in": "r²SCAN", "starting_structure": "a calculated one from the Materials Project"}, "values": {"infrared_active_lines": 8, "strongest_line_cm-1": null}, "ground_state": {"method": "r²SCAN", "program": "dft", "energy_above_hull_meV_per_atom": 0, "magnetic_order": "none"}, "notes_on_the_results": {"notes": ["In r²SCAN the gap is only 0.25 eV, under the 0.3 eV that we ask of an infrared spectrum. So the spectrum's numbers are only as calculated, and none but the number of lines counts as a value.", "The Born charges, as means over directions and each element's atoms, are 3.92 for Bi, −4.61 for Rh and 0.69 for Te. A line's dipole needn't follow from the mean Born charges, since their principal values run from −6.70 to −3.56 for Rh. A flat surface's strongest phonon polariton, at which the permittivity is −1, lies at 209 cm⁻¹.", "Spin–orbit coupling may invert the bands, and these values, which leave it out, could then be far off."]}, "run_times": {"this_property": ["r²SCAN DFPT Γ-point phonons, permittivity and Born charges with their ground state (12 atoms, 128 k-points, 432-point k-mesh for the density and further k-points of its own for the field's response): 2.2 min on 16 vCPUs (AMD EPYC)."]}}